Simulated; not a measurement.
{"formula": "Nd4InSbS9", "space_group": "P4_32_12", "property": "relaxed structure and ground state", "method": {"name": "r²SCAN+D3", "program": "our DFT code", "in_general": "The crystal is relaxed with density functional theory in our DFT code, a plane-wave PAW code, using r²SCAN+D3, with spin. That is r²SCAN, a meta-GGA functional, with the D3(BJ) correction for dispersion forces. DFT starts from a learned potential's guess (PET-MAD or PET-OMat) where that lies near the starting structure, and from the starting structure too where the guess goes far. A few collinear magnetic orders are tried wherever a moment survives, and the relaxation keeps the starting symmetry unless such an order lowers it. All this is at 0 K, for perfectly ordered crystals, without zero-point energy, spin–orbit coupling or a Hubbard U. D3 adds an attraction between pairs of atoms, whose strength goes by their elements and their numbers of neighbours. It is used with Becke–Johnson damping and without its three-body term. D4 has one, but its pair terms differ too, since they depend on charges and have other fitted numbers. In the binding between layers, chains or molecules, that difference outweighed the triples in about half of 38 crystals that we compared. For some elements the pairs' strength can change abruptly with the number of neighbours, which put steps of up to 75 meV per atom in the energies of their measured crystals as we scaled the cells. Such steps turned up with Cr, Mn, Fe, Co, Ni, Ge, Mo, Tc, Ru, Pd, In, Sn, W, Re, Tl and Pb, though seldom with some of them.", "caveats": ["Holding 4f in the core leaves false steps in formation energy. Beyond La's own error against measurement, our sesquioxides in plain r²SCAN are bound too weakly by 0.4 eV for each Pr, 0.25 for Nd and 0.1 for Sm, and too strongly by up to 0.1 for Tb to Er and 0.2 for Tm.", "The steps are smaller in alloys. The energy above competing phases mostly cancels these steps. A frozen 4f shell overstates the lanthanides' contraction. In our r²SCAN tests against measured cells, insulators' volumes were typically 2% too large with Pr or Nd and 1 to 2% too small with Dy to Tm, against 0.5% too large with Y, La or Lu.", "Our PAW files hold the 4f electrons of Nd in the core, as those of a trivalent ion, so its 4f moments and levels are left out unless a method treats that shell by name."]}, "notes": ["Nd is calculated as trivalent, with its 4f electrons held in the core, so their moment and levels are left out. Its PAW file is pslibrary's, regenerated by Quantum ESPRESSO 7.5's atomic code with an added f projector that was set by agreement with VASP.", "Holding 4f in the core leaves false steps in formation energy. Beyond La's own error against measurement, our sesquioxides in plain r²SCAN are bound too weakly by 0.4 eV for each Pr, 0.25 for Nd and 0.1 for Sm, and too strongly by up to 0.1 for Tb to Er and 0.2 for Tm. Gd's and Lu's, with 4f in the valence, are 0.15 and 0.2 too weak on that scale. The steps are smaller in alloys. The energy above competing phases mostly cancels these steps. A frozen 4f shell overstates the lanthanides' contraction. In our r²SCAN tests against measured cells, insulators' volumes were typically 2% too large with Pr or Nd and 1 to 2% too small with Dy to Tm, against 0.5% too large with Y, La or Lu.", "The dispersion term of r²SCAN+D3 can change abruptly with an atom's number of neighbours. As we scaled measured crystals' cells, this put steps of up to 5 meV per atom in the energies of some with In. We didn't check this crystal or its elements' references for such a step. One could make its cell and energy wrong."], "structure": {"cell": {"a": 10.131, "c": 27.911}, "sites": [["Nd", "8b", 0.0007, 0.2338, 0.3004], ["Nd", "8b", 0.0107, 0.3493, 0.4471], ["Nd", "8b", 0.0571, 0.7271, 0.5927], ["Nd", "8b", 0.0601, 0.2759, 0.5883], ["In", "8b", 0.0124, 0.7957, 0.4535], ["Sb", "8b", 0.008, 0.1391, 0.8064], ["S", "4a", 0.1951, 0.1951, 0], ["S", "4a", 0.8178, 0.8178, 0], ["S", "8b", 0.0009, 0.4961, 0.7813], ["S", "8b", 0.0041, 0.602, 0.401], ["S", "8b", 0.0049, 0.9875, 0.398], ["S", "8b", 0.0117, 0.176, 0.7121], ["S", "8b", 0.0204, 0.8123, 0.6998], ["S", "8b", 0.176, 0.7015, 0.8734], ["S", "8b", 0.19, 0.2985, 0.3719], ["S", "8b", 0.1968, 0.7956, 0.9935]], "relaxed_in": "r²SCAN+D3", "starting_structure": "a measured one from the Crystallography Open Database", "before_relaxation": {"space_group": "P4_32_12", "cell": {"a": 10.072, "c": 27.829}, "sites": [["Nd", "8b", 0.0016, 0.233, 0.3007], ["Nd", "8b", 0.0103, 0.3494, 0.4472], ["Nd", "8b", 0.0562, 0.7277, 0.5924], ["Nd", "8b", 0.0597, 0.2756, 0.5883], ["In", "8b", 0.013, 0.7957, 0.4531], ["Sb", "8b", 0.0092, 0.1414, 0.8054], ["S", "4a", 0.193, 0.193, 0], ["S", "4a", 0.8165, 0.8165, 0], ["S", "8b", 0.001, 0.4967, 0.7814], ["S", "8b", 0.0036, 0.6021, 0.401], ["S", "8b", 0.0047, 0.9904, 0.3989], ["S", "8b", 0.0099, 0.1771, 0.7112], ["S", "8b", 0.02, 0.812, 0.7003], ["S", "8b", 0.1766, 0.7015, 0.8736], ["S", "8b", 0.1899, 0.2981, 0.372], ["S", "8b", 0.1975, 0.7934, 0.9943]]}}, "values": {"volume_Å3_per_atom": 23.87, "density_g_per_cm3": 5.11, "formation_energy_eV_per_atom": -1.821, "band_gap_eV": 2.57, "least_direct_gap_eV": 2.57, "magnetic_order_without_4f_moments": "none"}, "measured": ["The calculation began from the structure of COD 4117408 (Zhao et al., Journal of the American Chemical Society, 2012, doi:10.1021/ja2109008)."], "notes_on_the_results": {"notes": ["Relaxed Nd₄InSbS₉: space group P4_32_12, 120 atoms in the primitive cell, 23.87 Å³ per atom, 5.11 g/cm³", "Neighbours: Nd1 has 8 S (6 at 2.79 to 2.89 and 2 at 3.46 to 3.48 Å) [1 more S at 3.69 Å]. Nd2 and Nd4 have 8 S (6 at 2.80 to 2.92 and 2 at 3.60 to 3.78 Å) [more S from 3.91 Å]. Nd3 has 8 S (7 at 2.80 to 3.13 and 1 at 3.72 Å). In has 4 S at 2.44 to 2.49 Å [InS₄ tetrahedron, angles 105 to 114°]. Sb has 4 S at 2.44 to 2.86 Å [SbS₄, all to one side, with angles of 79 to 161°]. S1 has 2 In at 2.47 Å (110° apart) and 4 Nd (2 at 3.48 and 2 at 3.72 Å). S2 has 4 Nd (2 at 2.84 and 2 at 2.92 Å). S3 and S9 have 4 Nd at 2.79 to 2.91 Å. S4 has 1 In at 2.45 Å and 3 Nd (2 at 2.87 and 1 at 2.89 Å). S5 has 1 In at 2.49 Å, 1 Sb at 2.86 Å and 2 Nd at 2.87 and 2.91 Å. S6 has 2 Sb at 2.47 and 2.66 Å and 3 Nd (1 at 2.89, 1 at 3.60 and 1 at 3.63 Å). S7 has 1 Sb at 2.44 Å and 3 Nd (1 at 2.85, 1 at 2.88 and 1 at 3.13 Å). S8 has 4 Nd (1 at 2.79, 2 at 2.80 and 1 at 2.84 Å). S10 has 1 In at 2.44 Å and 4 Nd (2 at 2.87 to 2.93 and 2 at 3.46 to 3.78 Å). The shortest Nd–Sb distance is 3.78 Å, Sb–Sb 3.79 Å and Nd–In 3.96 Å.", "Formation energy: −1.821 eV per atom, from double hcp Nd (space group P6_3/mmc), fcc In (space group Fm-3m, not its usual form), rhombohedral Sb (space group R-3m) and orthorhombic S₈ (space group Fddd).", "Magnetism: no moments survive from a start with parallel spins. Nd's 4f moment is left out, since its 4f electrons are held in the core.", "Band gap (r²SCAN+D3): 2.57 eV, direct, at Γ."]}, "run_times": {"this_calculation": ["The learned potential PET-OMat, first guess at the structure, which DFT may not use (120 atoms): 18 s on 4 vCPUs (Intel Xeon).", "Our DFT code, r²SCAN+D3 single point, 2 runs (120 atoms): 3.9 min (9 k-points, spin-polarised) and 4.6 min (16 k-points) on 16 vCPUs.", "Our DFT code, r²SCAN+D3 relaxation (120 atoms, 9 k-points, 8 steps): 2.8 min on 16 vCPUs (AMD EPYC).", "Our DFT code, r²SCAN+D3 single point with band energies, 3 runs (120 atoms, 9 k-points): from 2.1 min (bands at 7 k-points) to 3.6 min (bands at 16 k-points) on 16 vCPUs, summing to 8.4 min.", "s-dftd3, D3 dispersion energies at several volumes (120 atoms): 1 s on 4 vCPUs (AMD EPYC).", "Together these used 5.2 vCPU-hours."]}}